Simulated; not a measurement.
{"formula": "CaCo4P2", "space_group": "P4_2/mnm", "property": "magnetic ordering temperature, exchange couplings and magnons", "method": {"name": "r²SCAN linear response, with a classical Monte Carlo", "program": "The DFT code and UppASD 6.0.2"}, "notes": ["The spins are turned slightly, with all the electrons free to relax, and the energy is mapped on E = −Σ J e·e over pairs of unit vectors, so a positive J favours parallel spins.", "The model leaves out anisotropy, which can hold a collinear order against a small gain.", "The Curie–Weiss temperature is much rougher than an ordering temperature, and can have the wrong sign where couplings compete.", "A coupling's neighbours are the number of such pairs that an atom of its first site has, on average.", "The remaining notes are on the crystal's structure and ground state.", "r²SCAN puts the magnetic metals Cr, Fe and Co too low in energy beside many of their compounds, so one that has been made can seem unstable, most of all where that element is among its competing phases.", "r²SCAN can give a metal moments that are too large, or that the real one lacks, and can choose the wrong order."], "caution": "Some of these results are doubtful; see the notes after them.", "structure": {"cell": {"a": 7.038, "c": 3.574}, "sites": [["Ca", "2a", 0, 0, 0], ["Co", "8i", 0.1584, 0.5795, 0], ["P", "4f", 0.2759, 0.2759, 0]], "relaxed_in": "r²SCAN", "starting_structure": "a calculated one from the Alexandria database"}, "values": {"neel_temperature_K": null, "mean_field_temperature_K": null, "curie_weiss_temperature_K": 99, "model_keeps_the_order": false, "magnon_bandwidth_meV": null, "mean_spins_with_what_they_induce_μB": {"Co": 1.12}, "chief_couplings": [{"pair": "Co–Co", "distance_Å": 2.49, "neighbours": 1, "spins": "parallel", "J_meV": -24.0}, {"pair": "Co–Co", "distance_Å": 2.51, "neighbours": 4, "spins": "parallel", "J_meV": 25.3}, {"pair": "Co–Co", "distance_Å": 2.61, "neighbours": 1, "spins": "opposed", "J_meV": 22.9}, {"pair": "Co–Co", "distance_Å": 3.57, "neighbours": 2, "spins": "parallel", "J_meV": -13.2}, {"pair": "Co–Co", "distance_Å": 4.15, "neighbours": 4, "spins": "opposed", "J_meV": -3.9}, {"pair": "Co–Co", "distance_Å": 4.19, "neighbours": 1, "spins": "opposed", "J_meV": -8.8}, {"pair": "Co–Co", "distance_Å": 4.36, "neighbours": 2, "spins": "parallel", "J_meV": -5.2}, {"pair": "Co–Co", "distance_Å": 5.04, "neighbours": 2, "spins": "opposed", "J_meV": -13.3}]}, "ground_state": {"method": "r²SCAN", "program": "dft", "energy_above_hull_meV_per_atom": 94, "magnetic_order": "antiferromagnetic", "kind_of_order_is_decided_in_this_method": false}, "notes_on_the_results": {"notes": ["With all its spins parallel, the crystal lies 0.32 meV per spin above this order in r²SCAN, which is far less than in the model. So its spins don't follow the model, and none of these values can be relied on.", "In this calculation it is a metal.", "All of one atom's couplings add up to: Co +88.6 meV. In such a sum each counts as positive where it favours this order. The model fades them out between 12 and 24 Å, and each sum is of the faded ones, though the chief couplings are given whole. In the model, parallel spins lie 32 meV per spin above this order, with the structure held.", "Cooled in UppASD, the model ends in a spiral or canted state, 9.9 meV per spin below this order. That gain is 18.3% of the cooled state's energy. In that state the Co–Co pairs at 2.49 Å that are parallel in this order have a mean cosine of −1.00, and the Co–Co pairs at 2.51 Å that are parallel in this order have a mean cosine of 0.00.", "In a classical Monte Carlo (UppASD) the cooled state orders at 257 K, against 419 K in mean field. Since that state isn't the collinear order that was calculated, neither of its temperatures is given as a value. Couplings from small turns may not hold so far from the calculated order, so they suggest only that turning some spins would lower it. Moments this small change their size as they turn, which the model leaves out, so the temperatures may be wrong by a factor of two or more.", "The response is on a k-mesh of 500 points, with a smearing of 0.1 eV.", "A metal's distant couplings converge slowly. In our test on 142 metals of up to 16 atoms, by the force theorem, a k-mesh 1.5 times as fine, with the couplings faded out by 36 Å, changed the mean-field temperature by a median 1%. It changed those stiffnesses and magnon speeds that we would give as values by a median 3%, and one in ten by over 14%, and it reversed the order's stability against small turns in 9 of the metals.", "The remaining notes are on the crystal's structure and ground state.", "The magnetic order is undecided, since the lowest states are too close to rank with confidence."]}, "run_times": {"this_property": ["r²SCAN single point (14 atoms, 80 k-points, spin-polarised, light settings): 17 s on 4 vCPUs (Intel Xeon).", "r²SCAN single point with exchange couplings (14 atoms, 500 k-points, spin-polarised): 22 min on 16 vCPUs (Intel Xeon).", "UppASD, classical Heisenberg Monte Carlo temperature scan with the model's ground state (8 spins and 10,468 couplings per cell, supercells of some thousands of spins): 21 min on 4 vCPUs (AMD EPYC).", "Together these used 7.2 vCPU-hours."]}}